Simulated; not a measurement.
{"formula": "Sb2Se2BrCl", "space_group": "P3m1", "property": "relaxed structure and formation energy", "method": {"name": "r²SCAN+rVV10", "program": "dft", "known_error": "On layered crystals in our tests, it missed measured formation enthalpies by 0.08 eV per atom and volumes by 1.9% on average. Its competing phases and elements may have used any of our builds. Put on one zero, their energies agreed within 0.13 meV per atom in nine of ten, but about one magnetic run in fifty ended in another state."}, "notes": ["A learned potential took the relaxation's first steps, and DFT finished it. No distortion of lower symmetry was looked for, except any that an order of spins or orbitals brings, so the crystal may be unstable against one.", "The values with spin–orbit coupling rest on a further run, with no atom moved. All the others leave it out.", "The hull is built from a list of measured and predicted phases of these elements, in the same method. Most of those were relaxed by a learned potential and then loosely by DFT, which in a few left the potential's cell as it was.", "A label such as Sb1 counts that element's sites, in the structure's order.", "Our list of phases has no other structure of this formula, so none was compared.", "With spin–orbit coupling a gap in r²SCAN+rVV10 is usually too narrow, so it needn't be nearer the real one than the gap without."], "caution": "Some of these results are doubtful; see the notes after them.", "values": {"formation_energy_eV_per_atom": -0.531, "energy_above_hull_meV_per_atom": 45, "cohesive_energy_eV_per_atom": 2.83, "band_gap_eV": 1.01, "gap_is_direct": false, "least_direct_gap_eV": 1.04, "density_g_per_cm3": 4.94, "volume_Å3_per_atom": 28.93, "magnetic_order": "none", "formation_energy_with_spin_orbit_eV_per_atom": -0.523, "band_gap_with_spin_orbit_eV": 0.87, "least_direct_gap_with_spin_orbit_eV": 0.92, "dimensions_of_bonding": 2, "is_polar": true, "nearest_neighbours_Å": {"Sb–Se": 2.77, "Sb–Cl": 2.88, "Sb–Br": 3.01}, "neighbours": {"Sb1": "3 Se at 2.77 Å and 3 Cl at 2.88 Å", "Sb2": "3 Se at 2.77 Å and 3 Br at 3.01 Å [SbSe₃Br₃ octahedron, angles 83 to 92°]", "Se1": "3 Sb at 2.77 Å", "Se2": "3 Sb at 2.77 Å", "Br": "3 Sb at 3.01 Å", "Cl": "3 Sb at 2.88 Å"}, "shortest_distances_of_other_pairs_Å": {"Sb–Sb": 4.0}, "lowest_mixture_of_other_formulas": [{"formula": "SbSeBr", "space_group": "Pnma", "share_of_atoms": 0.5, "formation_energy_eV_per_atom": -0.494, "structure_is_from": "the Materials Project"}, {"formula": "SbSeCl", "space_group": "Pnma", "share_of_atoms": 0.5, "formation_energy_eV_per_atom": -0.659, "structure_is_by_analogy": true}], "energy_above_that_mixture_meV_per_atom": 45}, "structure": {"cell": {"a": 3.997, "c": 12.545}, "sites": [["Sb", "1a", 0, 0, 0], ["Sb", "1b", "1/3", "2/3", 0.4866], ["Se", "1a", 0, 0, 0.3645], ["Se", "1b", "1/3", "2/3", 0.8774], ["Br", "1c", "2/3", "1/3", 0.6409], ["Cl", "1c", "2/3", "1/3", 0.1377]], "relaxed_in": "r²SCAN+rVV10", "before_relaxation": {"source": "a calculated one from the Open Quantum Materials Database", "space_group": "P3m1", "cell": {"a": 4.052, "c": 13.362}, "sites": [["Sb", "1a", 0, 0, 0], ["Sb", "1b", "1/3", "2/3", 0.4925], ["Se", "1a", 0, 0, 0.3774], ["Se", "1b", "1/3", "2/3", 0.8842], ["Br", "1c", "2/3", "1/3", 0.6361], ["Cl", "1c", "2/3", "1/3", 0.1277]]}}, "notes_on_the_results": {"notes": ["Through its 3 Se and 3 Cl, Sb1 shares edges with 6 Sb. Through its 3 Se and 3 Br, Sb2 shares edges with 6 Sb.", "The strongest bonds, judged by their lengths, form layers, and the shortest contact between those is Se–Cl at 3.66 Å.", "The formation energy is relative to rhombohedral Sb, trigonal Se, solid Br₂ and Cl₂ molecules.", "No moments survive from a start with parallel spins.", "The band gap is indirect, from a point near k = (0.04, 0.04, 0) to Γ. At their nearest, the two edges' k-points lie 0.11 Å⁻¹ apart. The least direct gap lies at Γ. Here k is in the reciprocal axes of the conventional cell.", "At its size, the gap in r²SCAN+rVV10 is typically 20 to 40% too narrow, by our tests, and can be under half the real one."]}, "run_times": {"relaxation_and_ground_state": ["The learned potential PET-MAD, first guess at the structure, which DFT may not use (6 atoms): 18 s on 4 vCPUs (AMD EPYC).", "r²SCAN+rVV10 single point, 2 runs (6 atoms): 5 s (50 k-points) and 8 s (72 k-points, spin-polarised) on 4 vCPUs (AMD EPYC).", "r²SCAN+rVV10 relaxation (6 atoms, 72 k-points, 7 steps): 13 s on 4 vCPUs (AMD EPYC).", "r²SCAN+rVV10 relaxation (6 atoms, 225 k-points, 5 steps): 7 s on 16 vCPUs (Intel Xeon).", "r²SCAN+rVV10 single point with band energies, 2 runs (6 atoms, 72 k-points): 6 s (bands at 15 k-points) and 10 s (bands at 54 k-points) on 4 vCPUs (AMD EPYC).", "r²SCAN+rVV10+SOC single point with band energies (6 atoms, 50 k-points, bands at 10 k-points): 11 s on 4 vCPUs (AMD EPYC).", "r²SCAN+rVV10+SOC single point with band energies (6 atoms, 50 k-points, with a search for the band edges over many further k-points): 7 s on 16 vCPUs (Intel Xeon).", "Together these used 8.5 vCPU-minutes."]}}